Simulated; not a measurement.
{"formula": "K2CdGeSe4", "space_group": "I-42m", "property": "effective masses", "method": {"name": "r²SCAN+rVV10 without spin–orbit coupling or phonons, as the bare bands' conductivity masses, averaged over each edge's carriers at 300 K", "program": "The DFT code and BoltzTraP2 26.3.1", "known_error": "In our tests against HSE06 with spin–orbit coupling, r²SCAN's mean masses were 8% off for the electrons of 12 semiconductors and 13% off for the holes of nine, which were mostly too light."}, "notes": ["A carrier's mass is the harmonic mean over directions.", "The distance to the next band is the least at one k-point, among the states within 0.1 eV of the edge.", "Coordinates of k are in the reciprocal axes of the conventional cell.", "The remaining notes are on the crystal's structure and ground state.", "The gap in r²SCAN+rVV10 is typically 20 to 30% too narrow, by our tests."], "caution": "Some of these results are doubtful; see the notes after them.", "structure": {"cell": {"a": 7.951, "c": 6.801}, "sites": [["K", "4c", 0, 0.5, 0], ["Cd", "2a", 0, 0, 0], ["Ge", "2b", 0, 0, 0.5], ["Se", "8i", 0.1665, 0.1665, 0.2829]], "relaxed_in": "r²SCAN+rVV10", "starting_structure": "a calculated one, made by putting other elements into a structure from the Materials Project or the Crystallography Open Database and relaxing it with the learned potential PET-OMat"}, "values": {"electron_mass_mₑ": 0.49, "electron_masses_by_direction_mₑ": {"in the ab plane": 0.48, "along c": 0.49}, "electron_density_of_states_mass_mₑ": 0.47, "effective_density_of_conduction_states_at_300_K_per_cm3": 8.1e+18, "conduction_bottom_at": "zone-boundary point k = (1, 0, 0)", "distance_to_the_next_conduction_band_eV": 2.09, "hole_mass_mₑ": 1.1, "hole_masses_by_direction_mₑ": {"in the ab plane": 1.0, "along c": 1.4}, "hole_density_of_states_mass_mₑ": 3.4, "effective_density_of_valence_states_at_300_K_per_cm3": 1.6e+20, "valence_top_at": "near k = (0.16, 0.16, 0)", "distance_to_the_next_valence_band_eV": 0.0}, "ground_state": {"method": "r²SCAN+rVV10", "program": "dft", "energy_above_hull_meV_per_atom": 0, "magnetic_order": "none"}, "notes_on_the_results": {"notes": ["With spin–orbit coupling the valence top is at Γ, so the holes' masses may differ from these."]}, "run_times": {"this_property": ["r²SCAN+rVV10 single point with band energies, 3 runs (8 atoms, 45 k-points): from 10 s (bands at 1 k-point) to 38 s (bands at 70 k-points) on 4 vCPUs (Intel Xeon), summing to 63 s.", "r²SCAN+rVV10 single point with band energies, 4 runs (8 atoms, 45 k-points): from 9 s to 34 s (both of those: bands at 320 k-points) on 16 vCPUs, summing to 75 s.", "BoltzTraP2, band interpolation and Boltzmann transport (8 atoms, 4 bands, 513 irreducible k-points): 11 s on 4 vCPUs (Intel Xeon).", "Together these used 25 vCPU-minutes."]}}